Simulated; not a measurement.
{"material": "amorphous Ti₀.₈Si₀.₂O₂ on GaN", "family": "amorphous insulators on GaN and silicon carbide", "design": {"channel": "GaN", "host": "Ti", "guest": "Si", "share": 0.2, "nitrogen": 0}, "what": "band alignment of amorphous Ti₀.₈Si₀.₂O₂ on GaN(0001)", "method": "The line-up is the mean of 10 stacks in r²SCAN, and the insulator's edges are the median of 6 vibrating cells in dielectric-dependent PBE0. All were quenched with the learned potential PET-MAD. The channel's edges are HSE06's, with spin–orbit coupling. The code is our DFT code, but for the channel's lattice and spin–orbit shift and the permittivity, which are VASP's. The interfaces are abrupt, with no interlayer. A stack has a gap if r²SCAN gives it over 0.3 eV at its one k-point. The others are averaged in, and the barriers are unsound if they are the majority. VASP is version 6.6.1, in our patched build r9 for the channel, and our patched build r10 for the permittivity. Stacks and cells of the glass are tested by their structures, with limits of our own, and those that fail are left out of the means. A stack fails if no chain of bonds leads through its insulator, if it holds a molecule of N₂, or if it partly crystallised. A cell of the glass fails for either of the last two reasons, and also counts as partly crystallised if neighbouring cations' bond-order vectors q₆ overlap by over 0.5 on average. One with a bond between two anions is also run in r²SCAN on 2×2×2 k-points, and fails unless it has a gap of at least 0.5 eV there. Any that fail several tests are counted under only one. The method's own check against measurements was made without these tests. In 4 of the 6 cells of the glass that count, the conduction edge passes over a different number of empty levels in the snapshot than at rest, so its shift with the vibrations is partly a change of level. PET-MAD gives forces in two ways, as the gradient of its energy and by a quicker direct prediction, which needn't agree with it. The glass alone was quenched with the gradient. The stacks, and the glasses in the method's own check against measurements, were quenched with the direct forces. On average, the middles of the stacks' films are 99% as dense as the glass. The optical permittivity is from r²SCAN in VASP.", "check_against_measurements": {"summary": "Barriers for holes were compared with 18 photoemission values from three groups, mostly of simple oxides on GaN. A change of insulator within one group's values was 0.63 eV off, against 1.03 eV for predicting no change, but among the metal oxides alone it was hardly better than predicting no change. Barriers for electrons failed the same check (1.6 eV off, no better than no change), and oxynitrides, the interface's own dipole and the other properties are unchecked.", "properties": {"barrier for holes": {"bar": "missed, with an error in a change of 0.63 eV, where 0.5 was allowed and predicting no change gives 1.03", "least_change_taken_as_resolved": "0.65 eV"}}, "failed": {"barrier for electrons": "an error in a change of 1.63 eV, against a bar of 0.50 and 1.60 for predicting no change"}}, "known_limit": "Against 12 measured cases on GaN and SiC, ten of this method's conduction edges were within about 0.8 eV, as often high as low. MgO's was about 3 eV too low, and that of an oxide of Al and Ti 1.5 eV too high. So a change in the barrier for electrons between insulators was no better than predicting none.", "caveats": ["By our own rule, a cell is partly crystallised if its cations' strongest Bragg peak is over half a perfect crystal's. Glassy ones have 0.15 to 0.4 of it, and some lie between.", "The hybrid's gaps of these glasses can miss those of real films by about 2 eV either way. Silica's is 9.9 eV against a measured 8.9 (Afanas'ev and Stesmans, 2000), and MgO's barriers on GaN are 2.3 eV for holes and 0.1 for electrons, against a measured 1.2 and 2.8 (Supardan and colleagues, 2019)."], "against_photoemission": "This very pair wasn't compared. In the check's TiO₂ on GaN, the insulator's conduction edge over the channel's valence edge is 0.53 eV above one group's measured value, and the barrier for holes is 0.34 eV above one group's measured value. This design may miss by another amount.", "percent_of_stacks_with_a_gap": 100.0, "channel_gap_ev": 3.154, "values": {"electron_barrier_ev": 1.045, "hole_barrier_ev": 1.464, "insulator_gap_ev": 5.663, "density_g_cm3": 2.712, "optical_permittivity": 3.551}, "standard_errors_of_sampling": {"electron_barrier_ev": 0.107, "hole_barrier_ev": 0.117, "insulator_gap_ev": 0.099, "density_g_cm3": 0.032, "optical_permittivity": 0.052}, "tests_of_the_structures": {"stacks": {"calculated": 10, "passed": 10}, "cells_of_the_glass": {"calculated": 6, "passed": 6}}, "definitions": "The barrier for holes is the channel's valence edge less the insulator's, and that for electrons is the insulator's conduction edge less the channel's. By our own rule, the glass's valence edge passes over one filled level for every 20 anions, which in oxides usually puts it 0.2 to 0.7 eV under the highest, and with nitrogen can put it further. Its conduction edge passes over up to as many empty levels that are spread over fewer than ten atoms.", "run_times": ["r²SCAN and HSE06 on the channel's crystal in our DFT code (4 atoms): 11 s on 16 vCPUs (Intel Xeon).", "melt and quench of the insulator on the channel with PET-MAD, 10 runs (282 atoms): 708 to 1,618 s each on 16 vCPUs (AMD EPYC, Intel Xeon).", "r²SCAN relaxation of the stack in our DFT code, 10 runs (372 atoms): 332 to 1,210 s each on 16 vCPUs (AMD EPYC, Intel Xeon).", "melt, quench and vibrations of the glass with PET-MAD, on its energy's gradient, 6 runs (105 atoms): 3,309 to 5,382 s each on 4 vCPUs (AMD EPYC, Intel Xeon).", "r²SCAN relaxation of the glass in our DFT code, 6 runs (105 atoms): 160 to 700 s each on 16 vCPUs (AMD EPYC).", "levels of the glass in our DFT code, once with HSE06 and twice with dielectric-dependent PBE0, 6 runs (105 atoms): 289 to 649 s each on 16 vCPUs (AMD EPYC, Intel Xeon)."]}